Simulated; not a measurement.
{"formula": "Ba4Nb2O9", "space_group": "P6_3/m", "property": "point defect", "of": {"defect": "C on O's site", "site": ["O", "12i", 0.1101, 0.3553, 0.6088]}, "method": {"name": "r²SCAN supercell at one k-point, searched from several starting structures in PBEsol, corrected for its size, and set against HSE06's band edges", "program": "VASP 6.6.1, with our DFT code for the band edges and the permittivity, and pydefect 0.10.1 for the correction", "known_error": "Twenty-four acceptors' levels were 0.26 eV from measured ones on average, and mostly too deep; formation energies were 0.5 eV off for Schottky and Frenkel pairs, nearly all in halides, and a like calculation of neutral oxygen vacancies was 0.8 eV off."}, "notes": ["Only the nearest neighbours are listed, so longer bonds may be left out.", "The remaining notes are on the crystal's structure and ground state.", "In a wide-gap oxide of Ti, V, Nb, Ta, Mo or W, the gap in r²SCAN is typically 0 to 15% below the measured edge of absorption, by our tests."], "caution": "Some of these results are doubtful; see the notes after them.", "structure": {"cell": {"a": 6.089, "c": 16.547}, "sites": [["Ba", "2a", 0, 0, 0.25], ["Ba", "2b", 0, 0, 0], ["Ba", "4f", "1/3", "2/3", 0.1351], ["Nb", "4f", "1/3", "2/3", 0.6591], ["O", "6h", 0.4733, 0.0431, 0.25], ["O", "12i", 0.1101, 0.3553, 0.6088]], "relaxed_in": "r²SCAN", "starting_structure": "a calculated one from the Materials Project"}, "values": {"stable_charges": null, "transition_levels": null, "formation_energy_with_fermi_level_at_valence_band_top_eV": null, "formation_energy_with_fermi_level_in_mid_gap_eV": null}, "ground_state": {"method": "r²SCAN", "program": "our DFT code", "energy_above_hull_meV_per_atom": 0, "magnetic_order": "none"}, "notes_on_the_results": {"notes": ["Charges from +4 to −2 were calculated, in a supercell of 90 atoms whose images lie 10.5 Å apart. There, at one mean-value k-point, away from Γ, VASP relaxed 20 defect structures with PBEsol, and then, with r²SCAN, the best at each charge that the defect held. A relaxation stops, often at its first step in the second functional, once it is predicted to gain under 4 meV more in the first or 8 meV in the second, and that gain is counted. One that runs out of steps may have up to 50 meV left. The size correction (after Kumagai and Oba) uses a static permittivity of 13 to 21 by axis. Of two sites it is on the one that is lowest at a charge of −2, by 0.23 eV in PBEsol. Its other charges were started only there, and on another site its levels may differ.", "The band edges are HSE06's, by our DFT code, 5.2 eV apart. Aligned by the mean electrostatic potential, HSE06's valence-band top lies 0.73 eV below r²SCAN's, and its conduction-band bottom 0.36 eV above r²SCAN's, whose gap is 4.07 eV with the supercell's settings. Unless it is said below, a deep level stays put while those edges move, so its depth changes by that edge's shift.", "The defect's levels aren't settled, since at a charge of +3 a run didn't finish or didn't settle, and at a charge of +2 the whole cell rearranged. Started from the same rearrangement, the perfect supercell gains nothing that matters in PBEsol, so the rearrangement is the defect's own, and reaches too far for this cell.", "The study goes on without counting those runs of the defect, so none of the numbers below is settled. That leaves no calculated state at a charge of +3 and +2, though one there may be stable. It may lie far lower, so any formation energy below may be far too high, and any charge beyond those that were calculated is a guess. As the Fermi level rises through the gap, the defect's charge goes from +1 to −2. (+1/−2) lies 3.28 eV above the valence-band top and 1.88 eV below the conduction-band bottom. It takes more than one electron at once (negative U), and there the charge 0 lies 0.14 eV higher and −1 lies 0.14 eV higher.", "At a charge of −2, it has 1 Nb at 1.91 Å and 2 Ba at 2.72 to 2.86 Å, where O had 1 Nb at 1.89 Å and 2 Ba at 2.63 to 2.67 Å, and lies 1.0 Å off the site. At a charge of +1, with one unpaired electron and 66% of the atoms' spin on one C and one O, it has 1 O at 1.40 Å, 1 Nb at 2.06 Å and 1 Ba at 2.73 Å, where O had 1 Nb at 1.89 Å and 2 Ba at 2.63 to 2.67 Å (of which 1 Ba is now 3.40 Å away), and lies 1.2 Å off the site, and 2 O atoms have moved 1.2 to 1.5 Å off their sites.", "Formation energy, not settled: 2.95 eV with the Fermi level in mid-gap (0.37 eV at the valence-band top and −0.10 eV at the conduction-band bottom), under the conditions of growth that favour the defect most, with chemical potentials, counted from the elements at 0 K, of 0.00 eV for C and −4.38 eV for O, in equilibrium with elemental C, solid Ba₆Nb₂O₁₁ (structure by analogy) and solid Nb₆C₅ from the Materials Project. Where the energy is below zero, the defect would form until it had moved the Fermi level.", "At a charge of −2 the defect can capture a hole from the valence-band top, which frees 3.14 eV. Its luminescence isn't settled, since its levels aren't, so these numbers are only for information. The atoms then move, by 3.8 amu^½ Å in mass-weighted distance, and give 0.78 eV to phonons, so the emission peaks at 2.36 eV. Of that relaxation, 0.31 eV is the correction for the cell's size, mostly for the ions' polarisation beyond it. The motion and its forces are only those within the cell. By the forces that set off that motion, the phonons' mean energy is 49 meV, and so the Huang–Rhys factor is 16. That makes the band 0.46 eV wide at half its height in the cold, and 0.54 eV at 300 K. The two states' parabolas cross 1.8 eV up, which is the classical barrier to capture without light. Any error in HSE06's gap passes into these energies. This capture is at the level (−1/−2), 3.14 eV above the valence-band top and 2.02 eV below the conduction-band bottom. That isn't among the levels above, since the state at a charge of −1 misses being stable by 0.14 eV where it comes nearest. In that state, with one unpaired electron and 60% of the atoms' spin on one C, it has 1 Nb at 1.99 Å and 2 Ba at 2.80 to 2.82 Å, where O had 1 Nb at 1.89 Å and 2 Ba at 2.63 to 2.67 Å, and lies 1.0 Å off the site.", "At a charge of +4 and +3 at least one starting structure didn't settle, or rearranged the whole cell, and is left out.", "These further numbers aren't settled. A state at a charge of +2 isn't counted, since the whole cell rearranged. If it is counted, then by r²SCAN's own states, at +2, +1, 0, −1 and −2, (+2/+1) lies 2.57 eV below the conduction-band bottom. The formation energy in mid-gap is then 2.95 eV, under the conditions of growth that favour the defect most."]}, "run_times": {"this_property": ["Our DFT code, r²SCAN single point (30 atoms, 32 k-points): 15 s on 4 vCPUs (AMD EPYC).", "Our DFT code, HSE06 single point with band energies (30 atoms, 18 k-points, bands at 1 k-point): 1.8 min on 16 vCPUs (AMD EPYC).", "Our DFT code, r²SCAN single point with band energies (30 atoms, 50 k-points, bands at 4 k-points): 17 s on 4 vCPUs (AMD EPYC).", "Our DFT code, r²SCAN DFPT Γ-point phonons, permittivity and Born charges with their ground state (30 atoms, 32 k-points, further k-points of its own for the field's response): 1.8 min on 16 vCPUs (AMD EPYC).", "pydefect, finite-size charge corrections, 17 runs: 2 to 3 s each on 4 vCPUs, summing to 47 s.", "Its runs, timed or not, include those on the perfect crystal, and any on an element, but not those behind its hull of competing phases."]}}